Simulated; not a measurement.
{"formula": "LiCu3MnS4", "space_group": "P-43m", "property": "band gap", "method": {"name": "HSE06, without phonons or spin–orbit coupling", "program": "dft", "known_error": "In our tests HSE06 and r²SCAN disagreed on which magnets are half-metals, as on Co₂MnSi and Co₂FeSi, and we have no test of one spin's gap against measurement."}, "notes": ["HSE06 exaggerates a metal's splitting of the spins, and can make a half-metal of one that really has no such gap, or no moments.", "The calculation keeps the crystal's symmetry, so it could miss a gap that needs orbitals or charges to order, or atoms to pair.", "The remaining notes are on the crystal's structure and ground state.", "r²SCAN can give a metal moments that are too large, or that the real one lacks, and can choose the wrong order."], "caution": "The crystal's structure or ground state is in some doubt; see the notes after the results.", "values": {"band_gap_eV": 0.0, "gap_of_one_spin_eV": 3.38}, "structure": {"cell": {"a": 5.429}, "sites": [["Li", "1a", 0, 0, 0], ["Cu", "3c", 0, 0.5, 0.5], ["Mn", "1b", 0.5, 0.5, 0.5], ["S", "4e", 0.2591, 0.2591, 0.2591]], "relaxed_in": "r²SCAN", "starting_structure": "a calculated one from the Open Quantum Materials Database"}, "ground_state": {"method": "r²SCAN", "program": "dft", "energy_above_hull_meV_per_atom": 33, "band_gap_eV": 0.0, "magnetic_order": "ferromagnetic"}, "notes_on_the_results": {"notes": ["It is a half-metal in HSE06: the minority spin has a gap of 3.38 eV, with the Fermi level about 0.5 eV above the gap's lower edge.", "In r²SCAN it is a half-metal too.", "The remaining notes are on the crystal's structure and ground state.", "The Mn ions lie on a symmetry axis and, by a rough count from the net moment, may have their d level partly filled. Uniform strains that split it led to no clearly lower state, but no run started from a Jahn–Teller distortion that alternates from ion to ion. So r²SCAN could have missed a gap that needs such a distortion, or an order of the orbitals or charges."]}, "run_times": {"this_property": ["HSE06 single point with band energies, 3 runs (9 atoms, 5×5×5 k-mesh, spin-polarised): from 51 s (bands at 1 k-point) to 92 s (bands at 5 k-points) on 16 vCPUs (Intel Xeon), summing to 3.5 min.", "PBEsol+U single point, 2 runs (9 atoms, 3×3×3 k-mesh, spin-polarised): 7 s each on 4 vCPUs (Intel Xeon).", "PBEsol+U search for the lowest filling of the orbitals (9 atoms, 3×3×3 k-mesh, spin-polarised, light settings): 3 s on 4 vCPUs (AMD EPYC).", "Together these used 57 vCPU-minutes."]}}